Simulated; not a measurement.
{"material": "amorphous Al₉₂Si₈ oxide", "nominal_atomic_percent": {"Al": 36.22, "O": 60.63, "Si": 3.15}, "how_its_cells_were_made": "The learned potential PET-MAD-S 1.6 cooled 6 melts of about 100 atoms (starting temperature 3100 to 3600 K) at 69 to 78 K/ps, with its pressure corrected to DFT's, to 45% of their starting temperature, and then to 300 K in a few ps. VASP, in r²SCAN+rVV10 without spin, then relaxed each glass's atoms and volume at 0 K. Springs kept the hot anions from pairing. So fast a quench leaves more disorder than a real glass has, and the composition may really crystallise or unmix.", "cell": "Number 5 of 6. One cell's values scatter about the glass's.", "atoms_in_the_cell": {"Al": 36, "O": 60, "Si": 3}, "structure": {"method": "A learned potential's quench, last relaxed in r²SCAN+rVV10 by our DFT code.", "cubic_cell_side_angstrom": 10.278, "positions_angstrom": {"Al": [[8.81, 8.43, 8.7], [0.07, 6.46, 7.86], [4.46, 9.95, 3.28], [1.1, 9.33, 7.0], [7.37, 9.02, 2.17], [2.11, 0.77, 1.71], [7.79, 6.3, 5.56], [3.41, 7.86, 1.7], [5.36, 1.97, 8.29], [5.17, 1.79, 5.58], [0.17, 0.61, 9.36], [7.84, 0.92, 10.01], [3.91, 9.7, 6.5], [3.15, 6.5, 9.35], [6.47, 4.37, 3.5], [2.52, 7.47, 4.72], [7.42, 5.87, 9.07], [9.24, 3.3, 8.28], [5.74, 8.85, 10.1], [7.07, 4.12, 6.9], [1.46, 1.43, 4.71], [3.46, 6.26, 6.78], [6.83, 1.64, 2.44], [1.99, 4.38, 8.15], [2.2, 1.6, 7.19], [10.07, 7.43, 4.73], [5.97, 7.55, 7.38], [8.28, 2.08, 5.14], [6.28, 6.35, 1.57], [7.01, 10.19, 7.05], [2.96, 4.08, 5.13], [3.91, 2.6, 2.79], [6.25, 3.69, 0.57], [5.34, 7.5, 4.18], [3.28, 3.14, 10.04], [8.84, 5.99, 2.35]], "O": [[8.1, 0.33, 2.72], [9.87, 1.27, 4.49], [8.68, 6.53, 4.0], [5.67, 6.07, 3.23], [3.72, 8.07, 3.54], [7.71, 4.07, 8.71], [1.14, 8.19, 5.63], [1.17, 6.67, 3.8], [2.7, 9.37, 7.93], [9.46, 6.53, 6.28], [0.12, 5.33, 1.93], [5.51, 9.29, 7.25], [6.95, 5.92, 7.35], [4.43, 9.96, 9.71], [5.16, 1.19, 2.68], [7.24, 2.22, 0.82], [1.8, 2.75, 5.8], [6.38, 7.42, 5.58], [4.38, 3.06, 4.55], [5.08, 7.63, 0.98], [2.67, 6.28, 1.76], [9.01, 6.63, 9.1], [4.53, 0.18, 4.98], [2.95, 2.32, 1.22], [6.23, 5.41, 0.04], [0.22, 4.53, 8.1], [2.86, 4.82, 9.73], [6.01, 8.9, 3.25], [1.95, 6.32, 7.93], [2.25, 2.63, 8.67], [6.84, 9.88, 0.7], [0.26, 8.28, 8.16], [8.26, 9.07, 7.16], [2.55, 1.39, 3.38], [3.7, 7.96, 6.02], [6.82, 0.98, 8.52], [6.95, 1.01, 5.67], [2.73, 7.99, 10.18], [6.81, 7.85, 9.05], [9.38, 2.01, 9.46], [5.78, 2.97, 6.9], [0.4, 0.5, 2.09], [9.63, 8.92, 3.78], [8.62, 3.04, 6.58], [5.0, 2.94, 9.7], [9.08, 9.85, 9.79], [3.27, 5.86, 5.05], [7.03, 4.73, 5.19], [4.49, 6.74, 8.18], [7.52, 4.86, 2.07], [0.65, 0.7, 7.68], [4.07, 1.27, 7.2], [2.09, 0.23, 5.86], [3.27, 4.44, 6.94], [3.25, 9.67, 1.89], [5.32, 3.65, 2.14], [1.76, 0.22, 10.16], [7.82, 7.39, 1.64], [7.38, 2.71, 3.73], [2.22, 4.18, 3.39]], "Si": [[9.65, 0.13, 3.24], [2.92, 9.49, 9.53], [1.56, 5.51, 2.66]]}}, "density": {"method": "The volume that VASP's r²SCAN+rVV10 gave after the learned potential's quench.", "known_error": "It was 4% from the measured density (root mean square) in 45 oxide glasses and dense films.", "g_per_cm3": 3.08}, "thermal_conductivity": {"method": "Calculated by the harmonic theory of Allen and Feldman, in r²SCAN+rVV10 without spin, by our plane-wave PAW DFT code. That relaxed the cell's atoms again at its volume, to 0.003 eV/Å, and found its force constants by perturbation theory, at 500 eV and Γ. They were interpolated to 4×4×4 wavevectors, with the long-ranged forces of the Born charges. A mode's diffusivity sums its couplings to the others by the heat flux, and we gave that sum's delta function a Gaussian's standard deviation of 1.6 meV, which is four spacings of the lower half of the modes. The modes have Bose–Einstein statistics, and the structure is frozen at every temperature. Anharmonicity, the long free paths of sound waves, any electrons' heat and a film's interfaces are left out.", "known_error": "It usually reads low, and it failed its check on films. For about 55 bulk oxide glasses at room temperature, it gave a median 0.8 of the measured value, and 0.65 to 1.1 for eight in ten. About a quarter of those were measured as diffusivities, which we multiplied by our own heat capacities. For 19 oxide and nitride films the median was 0.8 too, but that range was 0.5 to 1.6, and it predicted the changes between one laboratory's films no better than assuming none. In–Zn and In–Ga–Zn oxides read 0.45 to 0.75, and no oxide of Hf or Zr could be checked. Other temperatures are nearly unchecked, and the cold values can be much lower still, as Si₃N₄'s was at 100 K.", "at_300_k_w_per_m_k": 1.45, "along_x_y_and_z_at_300_k_w_per_m_k": [1.43, 1.57, 1.36], "by_temperature_w_per_m_k": {"100 K": 0.513, "150 K": 0.839, "200 K": 1.1, "250 K": 1.3, "300 K": 1.45, "400 K": 1.64, "500 K": 1.76, "600 K": 1.83}}, "dielectric_response": {"method": "Perturbation theory in r²SCAN+rVV10 by our DFT code, on a shifted 2×2×2 mesh, with the ions' part from the harmonic modes at Γ. One soft mode can dominate that part in a cell.", "known_error": "These weren't themselves checked against measurements. In 356 oxide cells both constants were a median 2% above those of a method in VASP, whose static constant erred by about 25% against measured oxides. That one was 1.6 to 1.8 times too high for five of nine films with much La or Zr, and only 0.4 to 0.6 of the four highest measured constants, those of Nb₂O₅, SrTa₂O₆, LaLuO₃ and a bismuth borate.", "electronic_dielectric_constant": 2.73, "static_dielectric_constant": 8.56, "mean_born_charges_e": {"Al": 2.77, "O": -1.82, "Si": 3.15}}, "run_times": ["r²SCAN+rVV10 relaxation, perturbation theory with a field and Allen–Feldman sums in our DFT code (99 atoms): 322 s on 16 vCPUs (AMD EPYC)."]}